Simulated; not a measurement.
{"formula": "Zr6C2O3N", "space_group": "C2/m", "property": "surface energy and work function", "of": {"face": "(1 0 -1)", "termination": "Zr6C2O3N, with Zr6C2O3N at 2.32 Å beneath it as cut"}, "method": {"name": "r²SCAN on a slab", "program": "dft", "known_error": "In our r²SCAN tests, work functions were 0.2 eV too low on average and up to 0.7 (37 faces of 16 crystals), and five elements' mean surface energies within 21% of measurement; compounds' are untested."}, "notes": ["The surface stress is rough: in our test on one face of a metal, it went from 0.8 to 1.9 N/m with the mesh and the thickness.", "The cut breaks 9.3 Zr–O (2.38 to 2.39 Å), 6.2 Zr–C (2.25 Å) and 3.1 Zr–N (2.26 Å) bonds per nm², for the two new faces together.", "The slab is bare and stoichiometric. A learned potential (PET-OMat) chose its cut and starting positions, from which r²SCAN relaxed it. A reconstruction may have been missed, and no other thickness was tried."], "structure": {"cell": {"a": 5.663, "b": 9.807, "c": 5.715, "beta": 109.3}, "sites": [["Zr", "4i", 0.241, 0, 0.2286], ["Zr", "8j", 0.2443, 0.3321, 0.2294], ["C", "4g", 0, 0.1666, 0], ["O", "2c", 0, 0, 0.5], ["O", "4h", 0, 0.332, 0.5], ["N", "2b", 0, 0.5, 0]], "relaxed_in": "r²SCAN", "starting_structure": "a calculated one from the Alexandria database", "slab": {"atoms": 60, "thickness_A": 11.6, "surface_cell": {"a": 6.58, "b": 9.81, "gamma": 90.0}}}, "values": {"surface_energy_J_per_m2": 1.64, "work_function_eV": 2.1, "tensile_surface_stress_averaged_over_directions_N_per_m": 3.4, "outer_atoms_move_out_from_slab_middle_A": {"Zr": {"least": -0.24, "greatest": -0.04}, "O": 0.01, "C": 0.13, "N": 0.08}}, "ground_state": {"method": "r²SCAN", "program": "dft", "energy_above_hull_meV_per_atom": 66, "magnetic_order": "none"}, "run_times": {"this_property": ["The learned potential PET-OMat, first guess at the structure, which DFT may not use (12 atoms): 10 s on 4 vCPUs (AMD EPYC).", "The learned potential PET-OMat, screening and relaxations of candidate slabs, 3 runs (at most 112 atoms): from 25 s (1 face) to 3.4 min (17 faces) on 16 vCPUs (Intel Xeon), summing to 4.3 min.", "r²SCAN relaxation in a fixed cell, 4 runs (cell with vacuum): from 49 s (24 atoms, 49 k-points, 5 steps) to 1.8 min (48 atoms, 28 k-points, 6 steps) on 16 vCPUs, summing to 6.1 min.", "r²SCAN single point, 8 runs: from 30 s (12 atoms, 1,300 k-points) to 2.5 min (60 atoms, 48 k-points, cell with vacuum) on 16 vCPUs (Intel Xeon), summing to 11 min.", "Together these used 5.8 vCPU-hours.", "These runs were for 4 cuts of its faces together."]}}